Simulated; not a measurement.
{"formula": "K2Cu2TiS4", "space_group": "P4_2/mcm", "property": "refractive index and optical absorption", "method": {"name": "r²SCAN by independent particles, moved to HSE06's gap, without excitons, local fields, phonons or spin–orbit coupling", "program": "dft", "known_error": "In our tests on 54 crystals with direct gaps over 1.2 eV, it missed the refractive index measured below the gap by 3% on average, while Abbe numbers were about a quarter too high, and absorption near the edge was often only half the measured."}, "notes": ["The onsets share the error of HSE06's gap. In our tests on nine compounds of Cu with an early transition metal, HSE06 was usually too wide, by 0.3 eV on average, and in two such oxides of Ag it was within 0.25.", "The remaining notes are on the crystal's structure and ground state.", "r²SCAN puts Cu's and Ag's filled d levels too high, so such a compound's gap is typically 0.6 to 1.1 eV too narrow, and can close."], "structure": {"cell": {"a": 5.532, "c": 12.866}, "sites": [["K", "4i", 0.2589, 0.2589, 0], ["Cu", "4e", 0, 0.5, 0.25], ["Ti", "2b", 0, 0, 0.25], ["S", "8o", 0.2398, 0.2398, 0.3498]], "relaxed_in": "r²SCAN", "starting_structure": "a calculated one from the Materials Project"}, "values": {"refractive_index_at_long_wavelengths": 2.29, "electronic_permittivity": 5.25, "refractive_index_at_589_nm": 2.46, "refractive_index_at_589_nm_by_polarisation": {"across c": 2.54, "along c": 2.29}, "birefringence_at_long_wavelengths": 0.193, "birefringence_at_589_nm": 0.254, "abbe_number": 8.7, "onset_of_direct_absorption_at_1_per_μm_eV": 2.98, "onset_above_band_gap_eV": 0.36, "onset_of_direct_absorption_at_10_per_μm_eV": 3.19, "direct_absorption_at_589_nm_per_μm": 0, "efficiency_of_an_ideal_solar_cell_0.5_μm_thick_by_direct_absorption_percent": 4.4}, "ground_state": {"method": "r²SCAN", "program": "dft", "energy_above_hull_meV_per_atom": 0, "magnetic_order": "none"}, "notes_on_the_results": {"notes": ["Every transition is moved up by 0.83 eV, which makes the least direct gap 2.84 eV, as in HSE06. The band gap in HSE06 is 2.62 eV, and without phonons nothing is absorbed between the two.", "The transition across r²SCAN's least direct gap, at X, is forbidden or nearly so: its Kane energy 2|p|²/m is under 0.01 eV. The first transition at that point whose mean Kane energy is 1 eV or more lies 1.61 eV higher.", "Some polarisation reaches 1 per μm at 2.94 eV, and at 3.04 eV all of them do, a spread of 0.10 eV. By axis, it is first reached at 3.04 eV across c and 2.94 eV along c.", "Up to 10 eV, the mean ε₂, smoothed by 0.1 eV, has peaks of 6.3 at 3.9 eV, 5.8 at 4.5 eV, 6.1 at 6.8 eV and 5.8 at 9.1 eV.", "Sunlight (AM1.5G) offers 4.8 mA/cm² above the band gap of 2.62 eV, of which a film 500 nm thick on a mirror, with no reflection at its front, absorbs 2.1 by direct transitions. With only the radiative loss of a perfect absorber with that gap, a film's efficiency would be 4.4%."]}, "run_times": {"this_property": ["HSE06 single point with band energies (18 atoms, 32 k-points, bands at 1 k-point): 15 s on 16 vCPUs (AMD EPYC).", "r²SCAN single point with independent-particle optics (18 atoms, 75 k-points, 176 bands, k·p interpolation between the k-points): 2.2 min on 4 vCPUs (Intel Xeon).", "r²SCAN single point with independent-particle optics (18 atoms, 75 k-points, 1 k-point for the optics, 40 empty bands): 40 s on 4 vCPUs (Intel Xeon).", "Together these used 16 vCPU-minutes."]}}